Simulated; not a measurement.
{"material": "MgEr on ZnO(10-10)", "family": "contacts to zinc oxide and gallium oxide", "design": {"semiconductor": "ZnO", "face": "(10-10)", "contact": "MgEr"}, "name": "MgEr on ZnO(10-10)", "semiconductor": "ZnO", "semiconductor_face": "(10-10)", "contact": "MgEr", "contact_structure": "relaxed from COD 1524576", "contact_space_group": "Pm-3m", "spin": "none, so any magnetic order is left out", "terminating_element": null, "segregated_element": null, "method": "Periodic cells of alternating semiconductor and contact, each with two interfaces and its own orientation of the contact, which takes the strain. The learned potential PET-MAD chose each cell's endings and arrangement. Our DFT code then relaxed all but the semiconductor's middle in r²SCAN (PAW, 480 eV). That build's own runs of the bulk crystals set its energies and levels against tables of the crystals' lattices, energies of formation and HSE06 band edges. A barrier joins r²SCAN's Fermi level to the bulk's HSE06 band edges through the electrostatic potential in that middle, with spin–orbit coupling in the valence edge. It and the interface energy are means of the cell's two interfaces. The interface energy is against the bulk semiconductor and the strained contact, whose strain energy is the learned potential's, at the chemical potentials given, which are in the middle of any range that is left free, and against the pure element for any added atoms. That with no reservoir has each cell at the potentials that favour it least, of those that the two crystals allow. A relaxation has settled once its forces are under 0.12 eV/Å and the next step promises under 0.03 eV, or once they are under 0.35 eV/Å and two steps have gained under 0.03 eV.", "check_against_measurements": {"summary": "This method failed its comparison with measurements on such contacts. Against published electron barriers of 28 contacts on ZnO and β-Ga₂O₃, it was 0.57 eV off (root mean square), and 0.28 eV too low on average. The difference between two contacts was 0.75 eV off, which is worse than the 0.25 eV of predicting none, as it makes barriers vary with the metal far more than measured ones do. Compounds and interface energies are unchecked. That comparison came before the search was made to favour stoichiometric faces, and a rerun of most of its cases was still worse than predicting none. The calculated gaps of ZnO and β-Ga₂O₃ are only 2.50 and 4.19 eV, against a measured 3.35 (as quoted in Allen's thesis, University of Canterbury, 2008) and 4.88 (as quoted by Mock et al., Physical Review B 96, 245205, 2017), so hole barriers are probably too low. So these values are this method's, and aren't known to be a real contact's.", "properties": {}}, "notes": ["the 4f electrons of Er are held in the core, as for a trivalent atom", "every interface is clean and at 0 K; the search lets the outer 3 to 4 Å of each crystal mix, which for a reactive metal can take up most or all of the contact, as that may be only 11 Å thick", "the search is short and can miss the lowest arrangement, and the barriers have no image lowering or band bending", "the k-mesh is shifted to leave out the zone's centre, so states at a band's very edge aren't sampled; a negative barrier means that the Fermi level lies in the band, and its size is rough", "VASP supplied the band edges' small steps from the k-mesh to the true extrema, and the spin–orbit shift", "the learned potential was given Y in place of Er", "in choosing the cells, any more or less O than a stoichiometric face has was priced at whichever end of the semiconductor's range of chemical potentials favours it least"], "caution": "Some of these results are doubtful; see the notes after them.", "electron_barrier_eV": -0.41, "hole_barrier_eV": 2.91, "hse06_band_gap_eV": 2.5, "interface_energy_J_per_m2": -4.44, "interface_energy_with_no_reservoir_J_per_m2": -3.88, "values_are": "means over the cells", "cells_without_a_result": 0, "barrier_standard_error_eV": 0.27, "barrier_standard_error_is": "from the 0.27 eV by which such a contact's cells usually scatter", "chemical_potentials_against_the_elements_eV": {"Zn": -1.64, "O": -1.64, "Mg": -0.08, "Er": -0.08}, "cells": [{"contact_face": "(111)", "contact_strains_percent": [5.4, -1.8], "area_angstrom2": 50.8, "formula": "Er15Mg12O56Zn54", "electron_barrier_eV": -0.41, "hole_barrier_eV": 2.91, "interface_energy_J_per_m2": -4.44, "rough_electron_barriers_at_the_semiconductors_upper_and_lower_faces_from_the_field_in_its_middle_eV": [-0.61, -0.22], "k_mesh": [6, 4, 1], "largest_force_eV_per_angstrom": 0.083, "relaxation_settled": true, "thickest_mixed_layer_angstrom": 5.7, "contact_atoms": 27, "contact_atoms_over_3.6_angstrom_from_the_semiconductors": 3, "structure_from_the_learned_potential": {"lattice_angstrom": [[0.0, 5.226, 0.0], [-9.716, 0.0, 0.0], [4.856, 0.515, 40.243]], "species": ["Zn", "Mg", "Zn", "Mg", "Zn", "Er", "Er", "O", "Er", "O", "O", "O", "O", "Mg", "Er", "Er", "O", "O", "Mg", "O", "O", "Zn", "Zn", "Zn", "Zn", "Zn", "Zn", "Zn", "O", "O", "Zn", "O", "Zn", "O", "O", "Zn", "O", "Zn", "Zn", "Zn", "O", "Zn", "O", "Zn", "O", "Zn", "O", "Zn", "O", "Zn", "O", "Zn", "O", "Zn", "O", "Zn", "O", "Zn", "O", "Zn", "O", "Zn", "O", "Zn", "O", "Zn", "O", "Zn", "O", "Zn", "O", "Zn", "O", "Zn", "O", "Zn", "O", "Zn", "O", "Zn", "O", "Zn", "O", "Zn", "O", "Zn", "O", "Zn", "Zn", "Zn", "O", "O", "O", "Zn", "O", "O", "O", "Zn", "Zn", "Zn", "Zn", "Zn", "O", "O", "O", "O", "Zn", "Zn", "O", "O", "Er", "Er", "Mg", "O", "O", "O", "Zn", "O", "Er", "Er", "Zn", "Zn", "Mg", "O", "Zn", "Mg", "Mg", "Er", "Er", "Mg", "Mg", "Er", "Er", "Mg", "Mg", "Er", "Er"], "cartesian_positions_angstrom": [[-3.686, 4.156, -17.15], [-8.173, 2.811, -17.365], [-1.252, 0.13, -17.014], [-3.643, 1.507, -16.945], [-1.18, 2.852, -15.741], [-8.754, 0.531, -14.753], [-5.771, 2.94, -14.783], [-7.227, 4.387, -14.188], [-2.659, 0.378, -13.862], [-4.248, 4.19, -13.603], [-4.614, 1.576, -13.516], [-7.388, 1.759, -13.523], [-0.38, 5.052, -13.226], [-5.964, 0.251, -13.088], [-8.247, 3.452, -12.2], [-4.114, 2.876, -11.869], [-2.506, 1.184, -11.797], [-6.196, 4.103, -11.646], [-0.631, 0.626, -11.427], [-9.138, 2.015, -10.801], [-9.166, 4.626, -10.45], [-5.467, 4.882, -9.936], [-3.122, 0.8, -9.845], [-7.901, 0.754, -9.862], [-0.578, 3.209, -9.593], [-5.657, 2.225, -9.225], [-3.093, 3.389, -9.208], [-6.501, 5.154, -7.61], [-9.715, 3.202, -7.606], [-6.437, 3.142, -7.566], [-3.259, 0.117, -7.429], [-3.243, 3.366, -7.239], [-0.026, 5.059, -7.135], [-8.077, 0.576, -6.577], [-4.934, 0.638, -6.561], [-8.072, 2.57, -6.632], [-1.61, 0.66, -6.497], [-1.588, 2.625, -6.536], [-4.875, 2.626, -6.463], [-4.863, 0.016, -4.661], [-4.866, 3.267, -4.633], [-1.63, -0.009, -4.599], [-1.603, 3.25, -4.675], [-8.082, -0.021, -4.631], [-8.102, 3.221, -4.756], [-6.478, 2.62, -3.74], [-6.478, 0.64, -3.74], [-3.239, 2.62, -3.74], [-3.239, 0.64, -3.74], [0.0, 2.62, -3.74], [0.0, 0.64, -3.74], [-3.239, 0.008, -1.87], [-3.239, 3.253, -1.87], [0.0, 0.008, -1.87], [0.0, 3.253, -1.87], [-6.478, 0.008, -1.87], [-6.478, 3.253, -1.87], [-4.858, 2.62, -0.935], [-4.858, 0.64, -0.935], [-1.619, 2.62, -0.935], [-1.619, 0.64, -0.935], [-8.097, 2.62, -0.935], [-8.097, 0.64, -0.935], [-1.619, 0.008, 0.935], [-1.619, 3.253, 0.935], [-8.097, 0.008, 0.935], [-8.097, 3.253, 0.935], [-4.858, 0.008, 0.935], [-4.858, 3.253, 0.935], [-3.239, 2.62, 1.87], [-3.239, 0.64, 1.87], [0.0, 2.62, 1.87], [0.0, 0.64, 1.87], [-6.478, 2.62, 1.87], [-6.478, 0.64, 1.87], [0.0, 0.008, 3.74], [0.0, 3.253, 3.74], [-6.478, 0.008, 3.74], [-6.478, 3.253, 3.74], [-3.239, 0.008, 3.74], [-3.239, 3.253, 3.74], [-1.629, 2.616, 4.624], [-1.622, 0.643, 4.67], [-8.088, 2.6, 4.619], [-8.091, 0.624, 4.698], [-4.86, 2.631, 4.685], [-4.859, 0.644, 4.692], [-4.844, 5.16, 6.476], [-1.626, 5.228, 6.495], [-8.068, 5.189, 6.527], [-8.021, 3.212, 6.524], [-1.689, 3.253, 6.522], [-4.88, 3.182, 6.654], [-0.003, 2.713, 7.258], [-9.71, 0.656, 7.384], [-3.244, 0.601, 7.473], [-6.449, 0.499, 7.55], [-6.511, 2.467, 7.539], [-3.226, 2.578, 7.553], [-5.988, 4.749, 9.142], [-0.051, 0.922, 9.258], [-3.34, 5.087, 9.224], [0.003, 2.937, 9.246], [-6.709, 3.036, 9.474], [-3.086, 3.177, 9.461], [-4.856, 0.572, 10.293], [-8.341, 3.777, 10.326], [-1.344, 3.778, 10.299], [-1.658, 0.507, 10.428], [-8.447, 0.442, 10.645], [-6.607, 1.639, 11.315], [-3.31, 1.906, 11.328], [-0.123, 1.403, 11.927], [-5.059, 3.016, 11.945], [-8.346, 2.802, 12.091], [-1.476, 2.957, 12.086], [-2.175, 4.556, 13.187], [-0.335, 0.272, 13.53], [-4.977, 3.716, 13.901], [-8.794, 3.791, 13.952], [-6.271, 1.015, 14.491], [-3.596, 0.99, 14.482], [-0.921, 1.025, 15.302], [-0.502, 2.978, 15.445], [-6.64, 2.946, 16.133], [-2.476, 3.464, 16.026], [-7.588, 0.39, 16.72], [-9.346, 3.17, 17.469], [-4.369, 0.827, 17.264], [-1.181, 0.608, 18.605], [-6.118, 3.413, 18.621], [-7.799, 0.726, 20.01], [-2.893, 3.297, 19.571], [-9.531, 3.344, 20.768], [-4.475, 0.702, 20.776], [-6.166, 3.334, 21.691], [-1.426, 0.702, 21.988]]}, "structure_relaxed_in_r2scan": {"lattice_angstrom": [[0.0, 5.226, 0.0], [-9.716, 0.0, 0.0], [4.758, 0.642, 40.038]], "species": ["Zn", "Mg", "Zn", "Mg", "Zn", "Er", "Er", "O", "Er", "O", "O", "O", "O", "Mg", "Er", "Er", "O", "O", "Mg", "O", "O", "Zn", "Zn", "Zn", "Zn", "Zn", "Zn", "Zn", "O", "O", "Zn", "O", "Zn", "O", "O", "Zn", "O", "Zn", "Zn", "Zn", "O", "Zn", "O", "Zn", "O", "Zn", "O", "Zn", "O", "Zn", "O", "Zn", "O", "Zn", "O", "Zn", "O", "Zn", "O", "Zn", "O", "Zn", "O", "Zn", "O", "Zn", "O", "Zn", "O", "Zn", "O", "Zn", "O", "Zn", "O", "Zn", "O", "Zn", "O", "Zn", "O", "Zn", "O", "Zn", "O", "Zn", "O", "Zn", "Zn", "Zn", "O", "O", "O", "Zn", "O", "O", "O", "Zn", "Zn", "Zn", "Zn", "Zn", "O", "O", "O", "O", "Zn", "Zn", "O", "O", "Er", "Er", "Mg", "O", "O", "O", "Zn", "O", "Er", "Er", "Zn", "Zn", "Mg", "O", "Zn", "Mg", "Mg", "Er", "Er", "Mg", "Mg", "Er", "Er", "Mg", "Mg", "Er", "Er"], "cartesian_positions_angstrom": [[-3.672, 4.095, -17.124], [-7.885, 2.651, -17.406], [-1.304, 0.01, -16.941], [-3.764, 1.465, -16.828], [-1.437, 2.846, -15.434], [-8.764, 0.563, -14.719], [-5.8, 2.964, -14.675], [-7.299, 4.386, -14.134], [-2.688, 0.356, -13.784], [-4.328, 4.211, -13.523], [-4.624, 1.583, -13.495], [-7.411, 1.766, -13.514], [-0.427, 5.158, -13.25], [-5.988, 0.25, -13.049], [-8.256, 3.441, -12.208], [-4.115, 2.847, -11.878], [-2.556, 1.144, -11.751], [-6.246, 4.01, -11.62], [-0.638, 0.664, -11.426], [-9.125, 2.032, -10.763], [-9.127, 4.647, -10.525], [-5.532, 5.031, -10.063], [-3.21, 0.745, -9.875], [-7.918, 0.768, -9.812], [-0.504, 3.278, -9.598], [-5.636, 2.29, -9.27], [-3.033, 3.373, -9.19], [-6.516, 5.177, -7.651], [-9.708, 3.225, -7.606], [-6.416, 3.166, -7.603], [-3.245, 0.151, -7.462], [-3.223, 3.395, -7.224], [-0.015, 5.093, -7.176], [-8.076, 0.594, -6.563], [-4.939, 0.651, -6.583], [-8.047, 2.581, -6.655], [-1.596, 0.674, -6.492], [-1.576, 2.638, -6.532], [-4.866, 2.643, -6.486], [-4.866, 0.021, -4.696], [-4.866, 3.27, -4.638], [-1.632, -0.004, -4.614], [-1.602, 3.256, -4.66], [-8.079, -0.017, -4.646], [-8.1, 3.223, -4.758], [-6.478, 2.62, -3.74], [-6.478, 0.64, -3.74], [-3.239, 2.62, -3.74], [-3.239, 0.64, -3.74], [0.0, 2.62, -3.74], [0.0, 0.64, -3.74], [-3.239, 0.008, -1.87], [-3.239, 3.253, -1.87], [0.0, 0.008, -1.87], [0.0, 3.253, -1.87], [-6.478, 0.008, -1.87], [-6.478, 3.253, -1.87], [-4.858, 2.62, -0.935], [-4.858, 0.64, -0.935], [-1.619, 2.62, -0.935], [-1.619, 0.64, -0.935], [-8.097, 2.62, -0.935], [-8.097, 0.64, -0.935], [-1.619, 0.008, 0.935], [-1.619, 3.253, 0.935], [-8.097, 0.008, 0.935], [-8.097, 3.253, 0.935], [-4.858, 0.008, 0.935], [-4.858, 3.253, 0.935], [-3.239, 2.62, 1.87], [-3.239, 0.64, 1.87], [0.0, 2.62, 1.87], [0.0, 0.64, 1.87], [-6.478, 2.62, 1.87], [-6.478, 0.64, 1.87], [0.0, 0.008, 3.74], [0.0, 3.253, 3.74], [-6.478, 0.008, 3.74], [-6.478, 3.253, 3.74], [-3.239, 0.008, 3.74], [-3.239, 3.253, 3.74], [-1.629, 2.62, 4.644], [-1.622, 0.647, 4.665], [-8.088, 2.606, 4.641], [-8.091, 0.629, 4.691], [-4.861, 2.634, 4.707], [-4.86, 0.647, 4.683], [-4.86, 5.172, 6.481], [-1.634, 5.242, 6.508], [-8.079, 5.204, 6.537], [-8.028, 3.227, 6.535], [-1.7, 3.265, 6.532], [-4.898, 3.192, 6.663], [-0.01, 2.737, 7.29], [-9.718, 0.68, 7.398], [-3.26, 0.607, 7.476], [-6.458, 0.509, 7.561], [-6.526, 2.476, 7.575], [-3.243, 2.584, 7.569], [-6.021, 4.766, 9.163], [-0.069, 0.939, 9.281], [-3.36, 5.1, 9.235], [-0.006, 2.958, 9.275], [-6.726, 3.047, 9.52], [-3.132, 3.179, 9.478], [-4.896, 0.598, 10.307], [-8.362, 3.801, 10.377], [-1.381, 3.782, 10.305], [-1.702, 0.504, 10.402], [-8.462, 0.471, 10.674], [-6.624, 1.67, 11.317], [-3.334, 1.909, 11.301], [-0.121, 1.429, 11.968], [-5.055, 2.932, 12.028], [-8.34, 2.825, 12.132], [-1.513, 2.921, 12.058], [-2.155, 4.491, 13.198], [-0.309, 0.242, 13.532], [-4.935, 3.695, 13.923], [-8.658, 3.886, 13.951], [-6.238, 0.991, 14.467], [-3.55, 0.944, 14.483], [-0.893, 1.064, 15.249], [-0.362, 3.002, 15.395], [-6.599, 2.906, 16.131], [-2.421, 3.47, 16.004], [-7.5, 0.381, 16.821], [-9.322, 3.138, 17.39], [-4.266, 0.828, 17.246], [-1.144, 0.577, 18.496], [-6.148, 3.345, 18.67], [-7.79, 0.713, 20.078], [-2.907, 3.295, 19.411], [-9.563, 3.349, 20.611], [-4.499, 0.702, 20.679], [-6.139, 3.305, 21.813], [-1.424, 0.693, 21.745]]}}], "notes_on_the_results": {"notes": ["in cell 1 one or more of the contact's atoms have at least four O neighbours, as in their oxide, which the mixed layer's thickness can miss; the barrier is that of this reacted interface", "at electron barriers under 0.37 eV the Fermi level is inside r²SCAN's own conduction band, whose electrons may hold the barrier up", "in its cell the two crystals have mixed, so the interface isn't abrupt: the barrier there is that of the mixed layer found, and not of the contact's own crystal and face, and the interface energy includes the heat of that reaction, as far as this thin cell and short search let it go", "the search could add or remove atoms at the chemical potentials given, as if from a reservoir, and the interface energy includes what that gained; had the two crystals been their only source, with pure elements left over, the same cells would give −3.88 J/m², or less if those elements reacted in turn", "the bulk lattices, and any relaxation that isn't's, with its printed forces, are from older builds, which hold a lanthanide's 4f shell in the core by other PAW files: pslibrary's, with an added f projector"]}, "run_times": ["structure search with the learned potential PET-MAD (137 atoms): 576 s on 16 vCPUs (AMD EPYC).", "r²SCAN relaxation in our DFT code (137 atoms): 297 s on 16 vCPUs (Intel Xeon).", "r²SCAN single point of a contact's cell in our DFT code (137 atoms): 68 s on 32 vCPUs (AMD EPYC).", "r²SCAN single point of the bulk semiconductor in our DFT code (4 atoms): 3 s on 16 vCPUs (AMD EPYC).", "r²SCAN single points of the bulk references in our DFT code, 6 runs (2 to 4 atoms): 3 to 9 s each on 8 vCPUs (AMD EPYC, Intel Xeon)."]}